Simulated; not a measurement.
{"formula": "Ni9SnSi2", "space_group": "P4/mmm", "property": "plasma frequency and Fermi velocity", "method": {"name": "r²SCAN", "program": "The DFT code and BoltzTraP2 26.3.1", "known_error": "In our tests on 28 metals, its plasma frequencies missed the measured ones by 13% in the median and were mostly too high, most of all in the magnets Fe and FeSn, at 1.7 and 2.6 times the measured."}, "notes": ["BoltzTraP2 interpolated the bands from 355 irreducible k-points. The sums over the Fermi surface are at 300 K, without spin–orbit coupling. The plasma frequency is Drude's, unscreened. All electrons are taken to have one mean free path λ, which isn't calculated. Correlations that make electrons heavier are left out.", "These are the figures of the magnetic order that is given, and can change much with that order."], "caution": "The crystal's structure or ground state is in some doubt; see the notes after the results.", "values": {"plasma_frequency_eV": 1.92, "rms_fermi_velocity_1e5_m_per_s": 1.93, "resistivity_times_mean_free_path_1e-16_ohm_m2": 30.8, "lowest_plasma_frequency_eV": 1.6, "highest_plasma_frequency_eV": 2.07, "resistivity_times_mean_free_path_along_best_axis_1e-16_ohm_m2": 26.9, "resistivity_times_mean_free_path_along_worst_axis_1e-16_ohm_m2": 43.5, "spin_polarisation_of_current_percent": 14}, "structure": {"cell": {"a": 3.554, "c": 10.562}, "sites": [["Ni", "1a", 0, 0, 0], ["Ni", "2e", 0, 0.5, 0.5], ["Ni", "2g", 0, 0, 0.3412], ["Ni", "4i", 0, 0.5, 0.1837], ["Sn", "1c", 0.5, 0.5, 0], ["Si", "2h", 0.5, 0.5, 0.3399]], "relaxed_in": "r²SCAN", "starting_structure": "a calculated one from the Alexandria database"}, "ground_state": {"method": "r²SCAN", "program": "dft", "energy_above_hull_meV_per_atom": 16, "magnetic_order": "ferromagnetic", "kind_of_order_is_decided_in_this_method": false}, "notes_on_the_results": {"notes": ["The plasma frequency is 2.07 eV in the ab plane and 1.60 along c, with a root mean square of 1.92.", "The resistivity times λ is 26.9 × 10⁻¹⁶ Ω m² in the ab plane and 43.5 along c, with a harmonic mean of 30.8.", "The mean plasma frequency is 1.45 eV for the majority spin and 1.26 eV for the minority spin, which add in squares. In these sums the two spins have 0.09 and 0.33 states per eV and atom, with root-mean-square velocities of 3.20 and 1.42 × 10⁵ m/s. With one relaxation time, the current's spin polarisation is 14%, in favour of the majority spin.", "The remaining notes are on the crystal's structure and ground state.", "The magnetic order is undecided, since the lowest states are too close to rank with confidence. DFT often gives a metal weak moments that the real one lacks, so this one's may not be real."]}, "run_times": {"this_property": ["r²SCAN single point with band energies, 5 runs (12 atoms, 726 k-points, spin-polarised): from 16 s (bands at 60 k-points) to 50 s (bands at 320 k-points) on 16 vCPUs (AMD EPYC), summing to 2.7 min.", "BoltzTraP2, band interpolation and Boltzmann transport, 3 runs (12 atoms, 22 bands): from 6 s (60 irreducible k-points) to 8 s (355 irreducible k-points) on 4 vCPUs (AMD EPYC), summing to 20 s.", "Together these used 44 vCPU-minutes."]}}